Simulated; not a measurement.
{"material": "amorphous Zr₇₉Al₂₁", "family": "amorphous metals", "design": {"base": "Zr", "second": "Al", "second_percent": 21, "third": null, "third_percent": 0, "fourth": null, "fourth_percent": 0}, "nominal_atomic_percent": {"Al": 21.0, "Zr": 79.0}, "method": "One cell of this glass, which learned potentials quenched from the melt and DFT then relaxed. One cell's values scatter about the glass's. So fast a quench leaves more disorder than a real glass has, and the composition may really crystallise or unmix. VASP then calculated the cells in r²SCAN at one k-point, without spin. A cell counts as relaxed if no force is over 0.15 eV/Å. For the moduli, our DFT code relaxed the atoms of this cell further, to a tolerance of 0.01 eV/Å, in r²SCAN at one k-point, at VASP's volume and with spin treated as in VASP. No atom moved by more than 0.09 Å. Our DFT code then relaxed the atoms again under each of six strains, at ±1%. A cell gives no moduli if an atom then moves by over 0.15 Å. One k-point is coarse for a metal, so a finer mesh could move the moduli either way. The moduli are Voigt's averages, an upper bound. Neighbours are counted within the mean of their solid-angle shells, and their means are over the atoms. The mean bond length averages each kind of bond's median. The formation energy is from the elements' crystals and molecules, whose runs had their own cutoff and k-meshes, with no correction.", "check_against_measurements": {"summary": "Against measurements on amorphous metals, this method's mean error, and its root-mean-square error in a change, were: density 3% high and 9% (31 cases); Young's modulus 9% low and 17% (58 cases, and 2 with no value). Over amorphous materials of all sorts, they were 1% high and 2% for 50 bond lengths, and 1% high and 13% for 53 coordination numbers. No formation energy or thermal conductivity was compared. Magnetisations were compared almost only for alloys rich in Fe, Co and Ni. The spins start parallel, so a dilute alloy can keep a moment here and really be no ferromagnet, as Co₄₅Y₅₅ did, with 0.12 T. Moduli for which DFT relaxed the atoms under strain, as here, weren't compared with measurements. In those that were, a learned potential proposed how the atoms shift, which relaxes them less fully, and so gives stiffer values. So this record's method is probably further below measured moduli, on average, than that comparison shows.", "properties": {"density": {"bar": "missed, with an error in a change of 9%, against a bar of 5.5% and 80% for predicting no change", "least_change_taken_as_resolved": "10%"}, "Young's modulus": {"bar": "unchecked", "least_change_taken_as_resolved": "22%"}}}, "atoms_in_the_cell": {"Al": 20, "Zr": 77}, "density_g_per_cm3": 5.939, "youngs_modulus_gpa": 67.673, "mean_coordination": 12.144, "mean_bond_length_angstrom": 3.135, "formation_energy_ev_per_atom": -0.096, "bulk_modulus_gpa": 94.056, "shear_modulus_gpa": 24.518, "failures": [], "structure_from_the_learned_potential": {"cubic_cell_side_angstrom": 12.841, "positions_angstrom": {"Al": [[9.951, 9.484, 1.043], [5.329, 10.129, 4.861], [9.275, 3.022, 6.107], [10.894, 12.7, 9.603], [4.483, 11.519, 2.27], [0.099, 4.022, 2.908], [7.103, 8.792, 10.672], [5.438, 3.926, 0.423], [2.122, 8.821, 8.314], [12.62, 1.48, 4.011], [3.657, 5.396, 11.663], [4.782, 4.726, 6.221], [7.693, 10.634, 12.464], [6.782, 0.214, 2.818], [11.976, 12.29, 2.478], [7.422, 11.824, 5.073], [2.782, 1.671, 9.124], [5.008, 6.555, 0.962], [8.716, 5.196, 9.571], [5.306, 10.906, 10.713]], "Zr": [[1.526, 9.93, 11.039], [2.817, 10.775, 6.105], [6.571, 5.985, 11.226], [7.129, 2.973, 11.053], [3.268, 12.115, 12.507], [6.153, 7.575, 3.475], [4.6, 0.135, 4.723], [11.637, 2.209, 11.345], [7.555, 5.469, 5.112], [2.065, 5.545, 4.812], [9.526, 0.892, 4.02], [4.683, 3.875, 9.546], [11.633, 5.04, 9.798], [5.639, 0.835, 9.743], [7.855, 11.544, 9.517], [11.147, 0.768, 6.687], [9.625, 2.483, 9.001], [9.807, 10.688, 4.053], [3.642, 2.149, 11.877], [10.613, 6.3, 1.524], [11.959, 8.376, 9.273], [9.198, 7.683, 3.515], [1.006, 0.173, 10.727], [10.989, 2.106, 1.411], [1.139, 8.511, 5.441], [11.893, 11.739, 12.544], [0.369, 6.276, 7.391], [9.962, 5.698, 7.074], [0.144, 11.154, 8.114], [12.526, 11.39, 5.177], [7.842, 2.348, 1.442], [11.761, 6.224, 4.604], [11.058, 8.733, 6.15], [12.643, 4.874, 0.033], [4.617, 1.848, 6.995], [5.0, 9.493, 0.39], [7.557, 5.282, 1.88], [0.778, 6.918, 2.335], [9.227, 12.305, 1.372], [1.485, 10.41, 1.292], [4.836, 4.738, 3.309], [7.718, 8.916, 5.978], [2.604, 4.389, 1.368], [6.123, 0.062, 12.84], [9.018, 8.321, 8.615], [12.104, 9.331, 2.991], [10.005, 3.936, 3.559], [5.263, 9.203, 8.26], [7.725, 0.863, 7.202], [1.53, 3.769, 10.638], [4.194, 8.109, 10.724], [2.627, 2.683, 4.238], [12.659, 2.215, 8.614], [3.367, 8.761, 3.157], [9.789, 7.137, 11.378], [9.474, 4.267, 12.266], [10.004, 10.154, 10.869], [4.195, 7.635, 5.846], [1.578, 0.758, 6.47], [8.965, 0.623, 11.683], [7.15, 10.235, 2.52], [2.168, 3.819, 7.407], [5.641, 11.725, 7.35], [3.089, 11.646, 9.009], [2.008, 12.465, 3.415], [4.281, 1.715, 1.965], [6.687, 2.545, 4.58], [6.552, 6.614, 7.902], [3.531, 6.308, 8.432], [12.305, 8.382, 12.603], [9.676, 11.115, 7.219], [7.644, 7.881, 0.574], [1.233, 6.791, 10.504], [12.285, 3.612, 5.931], [1.138, 1.527, 0.981], [2.456, 7.702, 0.246], [7.074, 3.714, 7.752]]}}, "structure_relaxed_by_dft": {"cubic_cell_side_angstrom": 12.836, "positions_angstrom": {"Al": [[10.05, 9.43, 1.067], [5.388, 10.002, 5.087], [9.147, 3.036, 6.014], [10.928, 12.686, 9.625], [4.494, 11.683, 2.104], [0.077, 4.088, 2.965], [7.146, 8.884, 10.63], [5.459, 4.001, 0.426], [2.181, 8.855, 8.4], [12.586, 1.458, 4.033], [3.681, 5.395, 11.59], [4.665, 4.587, 6.239], [7.722, 10.705, 12.402], [6.788, 0.286, 2.825], [11.949, 12.213, 2.512], [7.48, 11.627, 5.015], [2.751, 1.609, 9.226], [5.01, 6.635, 0.796], [8.685, 5.056, 9.553], [5.435, 10.975, 10.614]], "Zr": [[1.417, 9.9, 11.028], [2.779, 10.822, 6.18], [6.539, 6.073, 11.09], [7.222, 2.984, 11.104], [3.342, 12.249, 12.36], [6.076, 7.69, 3.376], [4.653, 12.8, 4.696], [11.469, 2.281, 11.283], [7.437, 5.416, 5.03], [1.94, 5.315, 5.176], [9.52, 0.859, 4.024], [4.637, 3.829, 9.472], [11.593, 5.048, 9.798], [5.737, 0.975, 9.653], [8.029, 11.822, 9.574], [11.08, 0.714, 6.705], [9.471, 2.325, 8.925], [9.891, 10.463, 4.009], [3.769, 2.209, 11.894], [10.895, 6.48, 1.602], [12.008, 8.302, 9.264], [9.085, 7.494, 3.388], [0.931, 0.164, 10.78], [11.106, 2.003, 1.433], [1.095, 8.499, 5.627], [11.87, 11.676, 12.576], [0.286, 6.19, 7.429], [9.849, 5.72, 7.009], [0.124, 11.124, 8.096], [12.557, 11.389, 5.167], [7.941, 2.402, 1.436], [11.765, 6.386, 4.549], [11.113, 8.782, 6.253], [12.561, 4.824, 0.046], [4.445, 1.669, 6.985], [4.965, 9.602, 0.36], [7.523, 5.347, 1.833], [1.419, 6.786, 2.79], [9.21, 12.214, 1.458], [1.711, 10.489, 1.029], [4.624, 5.002, 3.286], [7.833, 8.706, 5.898], [2.572, 4.338, 1.269], [6.196, 0.179, 12.753], [9.011, 8.293, 8.588], [12.431, 9.236, 2.819], [9.972, 4.054, 3.474], [5.358, 9.09, 8.205], [7.547, 0.872, 6.884], [1.468, 3.65, 10.858], [4.168, 8.197, 10.814], [2.594, 2.647, 4.153], [12.573, 2.254, 8.664], [3.135, 9.445, 3.408], [9.683, 7.094, 11.331], [9.512, 4.352, 12.386], [10.052, 10.051, 10.848], [4.118, 7.515, 5.712], [1.445, 0.779, 6.522], [9.13, 0.601, 11.841], [7.079, 10.28, 2.503], [2.023, 3.795, 7.695], [5.791, 11.645, 7.472], [3.115, 11.635, 9.066], [1.98, 12.497, 3.331], [4.371, 1.788, 2.024], [6.518, 2.642, 4.451], [6.569, 6.512, 7.82], [3.568, 6.345, 8.403], [12.249, 8.258, 12.474], [9.596, 11.093, 7.166], [7.624, 7.977, 0.53], [1.307, 6.704, 10.474], [12.111, 3.581, 5.956], [1.214, 1.585, 0.916], [2.31, 7.543, 0.332], [6.943, 3.574, 7.765]]}}, "run_times": ["tight r²SCAN relaxation in our DFT code, 6 runs (97 to 104 atoms): 26 to 72 s each on 16 vCPUs (AMD EPYC).", "r²SCAN relaxations in our DFT code at a strain of each sign, 20 runs (97 to 104 atoms): 40 to 115 s each on 16 vCPUs (AMD EPYC, Intel Xeon)."]}